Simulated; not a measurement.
{"material": "amorphous HfO₂", "defect": "Ti in place of Hf", "method": "These results are calculated by density functional theory, in the hybrid HSE06 unless a key names another functional. The film is modelled by 6 periodic cells, with no surface, which were chosen from 12 for a low energy and a wide gap. First the learned potential PET-MAD-S 1.6 quenched them from the melt at about 70 K/ps, with springs to keep hot anions from pairing. r²SCAN then aged each by keeping whichever of over 100 local disturbances lowered it, and r²SCAN+rVV10 relaxed it to zero stress. Plain r²SCAN then relaxed its atoms once more. Each site is a random Hf atom of a cell. The film only relaxes about the defect, and isn't melted or annealed with it, so an impurity that was there during growth may be bonded otherwise. Our plane-wave PAW DFT code relaxed each charge at fixed volume and spin, first in r²SCAN (500 eV) from distorted starts and from the neighbouring charges' structures, and then in HSE06 (450 eV) from the best of those, at Γ. Spin–orbit coupling and zero-point motion are left out. Charged cells have Kumagai and Oba's correction, and vertical levels that of Gake et al., both in our own code, with the film's dielectric constants from perturbation theory in r²SCAN, at Γ in one to three of its cells.", "known_error": "In our tests, mostly on vacancies, H and main-group guests in oxides and nitrides, a site's thermodynamic level in HSE06 moved by 0.05 eV in VASP at the same structures (root mean square), by 0.2 in a cell four times as large, and by 0.2 with 60% more starts, which moved a mean of six sites by 0.1. Most hardly moved, and a few by 1 eV or more. Those starts moved HSE06's vertical levels by 0.4 eV, and formation energies in both HSE06 and r²SCAN by 0.2, apart from two sites in Si₃N₄. Where we compared them, HSE06's gaps of such cells lay from about 1.5 eV under measured ones (SiO₂ and AlN) to about 1 over (Nb₂O₅), so whether a level near an edge is in a real film's gap isn't settled.", "check_against_measurements": "In HSE06, eleven vertical levels in amorphous oxides were 0.9 eV from measured absorption, photoemission and detrapping energies (root mean square), which misses our bar of 0.6, though an absorption also has the attraction that these leave out. The error in a change was 1.2 eV, against 2.1 for predicting none. HSE06's thermodynamic levels in two silicate glasses failed against redox potentials in melts: under 80% of pairs were in order, and changes were worse than predicting none. A melt compensates each charge and these cells don't, and the errors follow the defect's charge, by about 1 eV for each unit.", "definitions": "A level is the Fermi level at which two relaxed charges are equal in energy, whatever barrier lies between them. A vertical level keeps the atoms of its first charge, and has no attraction between electron and hole. Each method's edges are its own highest filled and lowest empty levels of the same cell with nothing added. They can be tail states, and they and the film's own traps can lie on the miscoordinated atoms that a fast quench leaves. U is the level at which a charge gains an electron less that at which it loses one. It is given only at sites where every carrier is on or beside the defect, and the spin on the Ti changes in both steps with no bond between anions made or broken, so its mean needn't be the difference of the mean levels. A carrier counts as spread if under about half of it lies in a sphere of 15 atoms' volume. So small a cell can't hold a shallow, hydrogen-like state. A state with no unpaired electron is spin-restricted. Each method has its own state of each charge, which is the lowest that it found, except that one with a spread carrier has to be 0.7 eV lower to count, and one with a carrier trapped elsewhere 0.5 eV. Charges that weren't tried can be lower, as the film itself can trap further carriers. A bond is any contact within 0.45 Å of the covalent radii's sum that no third atom bridges at over 80°. Formation energies have the Fermi level at the method's own valence edge, and exchange atoms with ω-Ti and hcp Hf. They leave out what the glass itself gained, where undoing the defect shows a gain. If the Ti held all the change, its formal valence would be the charge plus 4. An atom's spin or share is that in its Voronoi cell.", "charges_tried": ["+1", "0", "−1", "−2"], "site": "2 of 6", "place_angstrom": [9.34, 3.9, 4.69], "bonds_of_the_Hf_that_was_there_in_r2scan": "O at 2.03, O at 2.05, O at 2.08, O at 2.12, O at 2.19, O at 2.24, O at 2.27 Å", "the_host_cells_atoms_by_number_of_bonds_in_r2scan": {"Hf": {"6": 9, "7": 20, "8": 6, "9": 1}, "O": {"2": 1, "3": 37, "4": 32, "5": 2}}, "structure_before_relaxing_made_from_the_r2scan_host": {"lattice_angstrom": [[10.716, 0.198, -0.135], [0.195, 10.856, 0.181], [-0.131, 0.181, 10.721]], "positions_angstrom": {"Hf1": [1.67, 3.96, 5.41], "Hf2": [6.84, 9.04, 3.73], "Hf3": [1.4, 0.49, 5.13], "Hf4": [10.37, 1.7, 2.47], "Hf5": [6.75, 5.89, 2.44], "Hf6": [5.94, 1.47, 8.75], "Hf7": [9.3, 11.17, 10.78], "Hf8": [10.06, 5.91, 7.61], "Hf9": [2.89, 4.46, 9.14], "Hf10": [5.9, 4.32, 7.35], "Hf11": [5.94, 4.17, 10.67], "Hf12": [2.96, 1.64, 7.52], "Hf13": [10.06, 9.2, 4.92], "Hf14": [5.26, 6.97, 9.06], "Hf15": [3.14, 9.58, 9.57], "Hf16": [7.66, 6.71, 5.67], "Hf17": [6.6, 9.41, 0.5], "Hf18": [2.44, 4.19, 1.81], "Hf19": [4.82, 9.37, 6.46], "Hf20": [9.97, 4.2, 0.06], "Hf21": [1.61, 8.99, 2.24], "Hf22": [10.19, 6.52, 2.88], "Hf23": [7.77, 9.19, 8.01], "Hf24": [6.88, 1.93, 2.2], "Hf25": [0.23, 10.12, 8.13], "Hf26": [4.4, 6.13, 4.87], "Hf27": [4.11, 7.13, 1.28], "Hf28": [2.0, 7.46, 6.84], "Hf29": [1.72, 1.21, 0.14], "Hf30": [8.98, 7.84, 10.76], "Hf31": [9.47, 2.66, 7.6], "Hf32": [4.57, 2.64, 4.63], "Hf33": [1.31, 6.86, 10.36], "Hf34": [4.22, 10.75, 2.73], "Hf35": [7.54, 0.67, 5.51], "O36": [5.91, 6.32, 6.53], "O37": [1.08, 9.46, 6.24], "O38": [8.3, 10.36, 4.19], "O39": [10.89, 7.74, 1.1], "O40": [1.42, 5.94, 8.25], "O41": [3.9, 3.96, 0.49], "O42": [8.36, 4.91, 6.44], "O43": [4.77, 8.72, 10.52], "O44": [1.63, 2.27, 1.87], "O45": [2.92, 12.92, 5.52], "O46": [9.86, 4.17, 8.78], "O47": [5.77, 6.01, 0.48], "O48": [3.08, 4.05, 3.8], "O49": [10.38, 2.18, 0.23], "O50": [2.34, 2.45, 9.4], "O51": [8.77, 2.79, 3.06], "O52": [10.02, 6.48, 9.68], "O53": [5.26, 10.09, 4.49], "O54": [4.22, 5.5, 7.98], "O55": [8.57, 6.46, 1.55], "O56": [6.48, 1.84, 4.32], "O57": [3.57, 8.38, 7.98], "O58": [6.67, 10.97, 7.29], "O59": [7.33, 10.84, 9.79], "O60": [0.13, 5.08, 4.43], "O61": [7.0, 8.8, 5.87], "O62": [0.42, 2.4, 4.34], "O63": [8.83, 2.14, 5.75], "O64": [1.35, 4.74, 10.56], "O65": [10.68, 10.97, 4.02], "O66": [6.36, 8.0, 1.96], "O67": [7.37, 2.75, 7.96], "O68": [8.59, 9.35, 1.06], "O69": [3.64, 8.67, 2.54], "O70": [2.53, 3.62, 7.25], "O71": [4.54, 1.8, 2.78], "O72": [8.55, 0.98, 1.52], "O73": [10.65, 4.05, 6.44], "O74": [2.51, 5.83, 5.66], "O75": [3.22, 0.0, 0.67], "O76": [6.55, 5.36, 8.98], "O77": [4.63, 5.95, 2.85], "O78": [8.79, 7.82, 4.11], "O79": [1.26, 8.44, 8.75], "O80": [4.18, 0.38, 8.78], "O81": [0.54, 10.55, 1.32], "O82": [3.32, 10.74, 6.54], "O83": [2.19, -0.24, 3.37], "O84": [8.21, 5.38, 3.88], "O85": [5.37, 4.34, 5.25], "O86": [2.31, 6.24, 1.68], "O87": [6.34, 3.89, 2.11], "O88": [6.27, 7.04, 4.18], "O89": [4.9, 2.24, 6.76], "O90": [5.87, 8.63, 8.04], "O91": [10.81, 4.87, 1.8], "O92": [6.27, 1.91, 0.17], "O93": [0.72, 1.14, 7.0], "O94": [8.09, 4.01, 0.23], "O95": [6.27, 10.57, 2.16], "O96": [10.72, 7.36, 6.23], "O97": [2.37, 8.43, 0.4], "O98": [3.75, 7.97, 5.53], "O99": [9.25, 10.14, 6.7], "O100": [8.51, 7.34, 7.49], "O101": [0.61, 8.02, 3.7], "O102": [9.55, 9.42, 9.36], "O103": [4.92, 3.32, 8.99], "O104": [7.22, 8.08, 9.89], "O105": [3.35, 6.57, 10.04], "O106": [1.63, 10.9, 9.43], "O107": [9.58, 1.03, 8.72], "Ti108": [9.34, 3.9, 4.69]}}, "gap_in_hse06_ev": 5.43, "gap_in_r2scan_ev": 4.33, "levels": [{"charges": "+1/0", "above_valence_edge_in_hse06_ev": 0.81, "below_conduction_edge_in_hse06_ev": 4.63, "above_valence_edge_in_r2scan_ev": 0.14, "notes_on_hse06": ["Here a carrier lies mainly on the film's atoms beyond the defect's first neighbours at charge +1, in a trap that the film has anyway or that the defect made."]}, {"charges": "0/−1", "above_valence_edge_in_hse06_ev": 3.71, "below_conduction_edge_in_hse06_ev": 1.72, "above_valence_edge_in_r2scan_ev": 3.24}, {"charges": "−1/−2", "above_valence_edge_in_hse06_ev": 4.89, "below_conduction_edge_in_hse06_ev": 0.54, "above_valence_edge_in_r2scan_ev": 3.97}], "vertical_levels": [{"from_charge": "0", "to_charge": "−1", "above_valence_edge_in_hse06_ev": 4.89, "below_conduction_edge_in_hse06_ev": 0.54}, {"from_charge": "−1", "to_charge": "0", "above_valence_edge_in_hse06_ev": 2.62, "below_conduction_edge_in_hse06_ev": 2.81}, {"from_charge": "−2", "to_charge": "−1", "above_valence_edge_in_hse06_ev": 3.89, "below_conduction_edge_in_hse06_ev": 1.54}], "u_by_charge_in_hse06_ev": {"−1": 1.18}, "states_in_hse06": [{"charge": "+1", "unpaired_electrons": 1, "carriers": "some trapped elsewhere in the film", "lowest_of_the_charges_tried_at_fermi_levels": "below 0.81 eV", "formation_energy_in_r2scan_ev": 1.35, "correction_included_in_hse06_ev": -0.09, "bonds_of_the_added_Ti": "O at 1.89, O at 1.90, O at 1.92, O at 2.04, O at 2.16, O at 2.17, O at 2.42 Å", "atoms_with_most_spin": [{"atom": "O94", "spin": 0.82, "from_the_added_atom_angstrom": 4.8, "bonds": "Hf at 2.08, Hf at 2.16 Å"}], "other_minima": [{"uncorrected_energy_over_this_in_hse06_ev": 0.19, "unpaired_electrons": 1}, {"uncorrected_energy_over_this_in_hse06_ev": 0.53, "unpaired_electrons": 1, "carriers": "on or beside the defect"}], "unpaired_electrons_tried_in_either_method": [1], "starts": {"HSE06": 3, "r²SCAN": 9}, "largest_force_ev_per_angstrom": 0.033, "relaxed_positions_of_atoms_that_moved_over_0.15_angstrom": {"Hf20": [10.15, 4.23, 0.04], "O51": [8.91, 2.97, 3.16], "O87": [6.48, 3.88, 2.02], "O94": [8.06, 4.22, 0.12]}}, {"charge": "0", "unpaired_electrons": 0, "lowest_of_the_charges_tried_at_fermi_levels": "above 0.81 eV and below 3.71 eV", "formation_energy_in_r2scan_ev": 1.48, "bonds_of_the_added_Ti": "O at 1.90, O at 1.90, O at 1.91, O at 2.05, O at 2.13, O at 2.17, O at 2.43 Å", "unpaired_electrons_tried_in_either_method": [0], "starts": {"HSE06": 1, "r²SCAN": 7}, "largest_force_ev_per_angstrom": 0.026, "relaxed_positions_of_atoms_that_moved_over_0.15_angstrom": {"O51": [8.89, 2.95, 3.18]}}, {"charge": "−1", "unpaired_electrons": 1, "carriers": "on or beside the defect", "lowest_of_the_charges_tried_at_fermi_levels": "above 3.71 eV and below 4.89 eV", "formation_energy_in_r2scan_ev": 4.72, "correction_included_in_hse06_ev": 0.26, "bonds_of_the_added_Ti": "O at 2.00, O at 2.06, O at 2.08, O at 2.09, O at 2.13, O at 2.30, O at 2.32 Å", "atoms_with_most_spin": [{"atom": "Ti108", "spin": 0.87}], "unpaired_electrons_tried_in_either_method": [1], "starts": {"HSE06": 1, "r²SCAN": 9}, "largest_force_ev_per_angstrom": 0.039}, {"charge": "−2", "unpaired_electrons": 2, "carriers": "on or beside the defect", "lowest_of_the_charges_tried_at_fermi_levels": "above 4.89 eV", "formation_energy_in_r2scan_ev": 8.69, "correction_included_in_hse06_ev": 0.67, "bonds_of_the_added_Ti": "O at 2.10, O at 2.14, O at 2.14, O at 2.18, O at 2.19, O at 2.30, O at 2.39 Å", "atoms_with_most_spin": [{"atom": "Ti108", "spin": 1.47}], "unpaired_electrons_tried_in_either_method": [0, 2], "starts": {"HSE06": 1, "r²SCAN": 10}, "largest_force_ev_per_angstrom": 0.032, "relaxed_positions_of_atoms_that_moved_over_0.15_angstrom": {"Hf16": [7.66, 6.55, 5.66], "Hf31": [9.18, 2.86, 7.55], "O42": [7.98, 4.68, 6.52], "O67": [7.24, 2.74, 8.06], "O73": [10.55, 4.2, 6.5], "O93": [0.92, 1.07, 7.01], "O107": [9.53, 1.15, 8.61]}}]}